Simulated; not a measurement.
{"film": "amorphous Nb₂O₅", "gas": "NH₃", "bond": "Nb–O", "reaction": "Nb–O + NH₃ → Nb–NH₂ + H–O", "method": "Plane-wave PAW DFT in VASP 6.6.1, at Γ, in fixed periodic cells with one molecule and no spin. The learned potential PET-MAD, with D3(BJ), proposed paths from each bond's roomiest sides, chose the bonds that DFT repeats, and chose the optimiser's steps. r²SCAN+rVV10 converged every minimum and saddle on its own forces at 400 eV, and relaxed down both sides of each saddle. Vibrations, and the energies that an outcome or a doubt quotes, are also at those settings. The other energies are single points at those structures, at 600 eV and with harder PAW datasets for most non-metals, in r²SCAN+rVV10, r²SCAN, rev-vdW-DF2 and PBE0-D3(BJ), of which the last three may prefer other structures. The top and the products were also tried as a triplet and with opposed spins, in r²SCAN+rVV10.", "cells": "The film is modelled by 6 periodic cells, with no surface, which were chosen from 8 for a low energy and a wide gap. First the learned potential PET-MAD-S 1.6 quenched them from the melt at a median of about 60 K/ps, with springs to keep hot anions from pairing. r²SCAN, in an earlier build of our DFT code, then aged each by keeping whichever of over 100 local disturbances lowered it, and r²SCAN+rVV10 relaxed it to zero stress. This record uses 3 of them, with their atoms relaxed again in VASP.", "atoms_in_a_cell": {"Nb": 30, "O": 75}, "check_against_measurements": "These reactions missed our check against the literature, which is thin, and covers only H₂O and H₂ at Si–O, Ge–O, Si–Si and Si–N. With zero-point energies, r²SCAN+rVV10's lowest energies of reaction were 0.5 to 1.6 eV under four measured enthalpies, in silica, a sodium silicate and amorphous silicon, with one sign right. That mean error of 1.1 eV, or 530% of their size, misses both our first mark of 35% and the looser 0.3 eV that replaced it. Looking afterwards, we found each measured value between our lowest and typical ones, so these quickly made cells' most strained bonds are probably weaker than those that such measurements see. Only two of three measured orders were right, as H₂ came out harder to free from silicon than from its nitride. Two barriers met their mark of 25% on average, which says little: H₂'s release from silicon was 36% too high, and SiO₂'s typical barrier for H₂O matched a value that a model only extrapolates from the growth of cracks.", "known_errors": "In 14 such reactions of small molecules, all four functionals put the top too low against CCSD(T), by 0.16 to 0.23 eV on average (12 to 18%). So their agreement doesn't bound the error, and a rate may be 10³ to 10⁴ times too high at 25 °C, though tunnelling would raise the true one. Their energies of reaction were 0.03 to 0.05 eV off (4 to 8%). At 26 bonds in films, none of them a sulphide or selenide, our second DFT code agreed in r²SCAN+rVV10 to about 0.01 eV (1 to 2%). So did a 2×2×2 mesh, but for In₂O₃ and silicon's Si–Si, where it was 0.05 to 0.08 eV higher (3 to 13%). The search can miss the molecule's lowest pose near a bond, which leaves a barrier too low. The rest is by the learned potential. In a cell twice as wide, tops moved by 0.05 eV on average (3%) and products by 0.08 eV (13%), mostly down. The choice of random bonds leaves a typical value unsure by about 0.2 eV (11% of a top, and 27% of an energy of reaction), and a lowest value depends on these cells' few most strained bonds. The search is less sure in a film with a metal. In three of six such cases, twice the effort found a top or products 0.3 to 0.4 eV lower (about half the lowest values' mean size). It moved medians by up to 0.4 eV (45% of their mean size) for H₂O, and by up to 1.9 eV (160%) for HBr in Al₂O₃, so a large molecule's typical values in a dense film mean little.", "definitions": "The molecule H–Y splits across one of the film's bonds M–X, to give M–Y and X–H. Here M is Nb, X is O, and Y is the molecule's N. At a metal, Y usually ends among several cations, of which M is only one and needn't be the nearest, so a film's different bonds can give much the same products. Energies over the free gas include the strain of making room in a cell of fixed volume, which a surface would spare, and which can outweigh the bonds' own energies in a dense film or for a large molecule. The molecule reacts alone, inside the film. A second molecule, a surface, a charge or a radical can lower the barrier greatly. Other reactions, as where H goes to an atom that isn't bonded to M, weren't searched, and may be easier or end lower. These products too may lie lower once they have moved further apart. The top is the path's highest saddle, and the barrier counts from the lowest minimum found before it, which is usually the intact molecule near the bond or bound to M. Its way through the film to that minimum isn't included, and may be the slower step. The potential also proposed other forms of the molecule and of the products near the path's two ends, and the ways between those and the path weren't followed. The energy of reaction is that of the products' lowest form found. Where the film relaxed lower once the gas was taken away, energies count from that. Rates are for one bond, by harmonic transition-state theory, with no tunnelling or back reaction. Only the molecule, M, X and X's own H vibrate, none more softly than 60 cm⁻¹. A prefactor goes with the barrier as given, and so holds the zero-point term. The rate at 1 bar is the rate once there times the chance that a molecule is there, in equilibrium with an ideal gas, and free energies have each gas at 1 bar. The film needn't last at these temperatures.", "search": "The cells have 515 such bonds. The potential searched 24 at random, and 24 more whose tops or products were their cell's lowest in a quicker look at the rest. At the random ones it found a saddle at 24. Those counts aren't DFT's.", "summary_eV": {"the lowest top over the free gas": {"r²SCAN+rVV10": -0.27, "r²SCAN": 0.07, "rev-vdW-DF2": -0.08, "PBE0-D3(BJ)": -0.19}, "the barrier at the bond with the lowest top": {"r²SCAN+rVV10": 1.2, "r²SCAN": 1.2, "rev-vdW-DF2": 1.2, "PBE0-D3(BJ)": 1.26}, "the lowest energy of reaction": {"r²SCAN+rVV10": -1.24, "r²SCAN": -0.89, "rev-vdW-DF2": -1.01, "PBE0-D3(BJ)": -1.17}, "a typical top over the free gas": {"r²SCAN+rVV10": 1.47, "r²SCAN": 1.81, "rev-vdW-DF2": 1.59, "PBE0-D3(BJ)": 1.53, "note": "It's over 3 bonds. M and X stay bonded at 2 of them."}, "a typical barrier": {"note": "None is given at a metal, where it would mostly measure dragging a bound molecule from another cation to a crowded bond."}, "a typical energy of reaction": {"r²SCAN+rVV10": 0.29, "r²SCAN": 0.65, "rev-vdW-DF2": 0.41, "PBE0-D3(BJ)": 0.4, "note": "It's over 3 bonds. M and X stay bonded at 2 of them."}}, "methods_agree_on": {"the sign of the lowest energy of reaction": true, "the sign of a typical energy of reaction": true, "the order of the bonds' tops": true, "the order of their energies of reaction": true}, "bonds": [{"cell": 1, "atoms_M_and_X": [15, 61], "chosen_for": "being typical", "outcome": "The path has one saddle. The molecule rests on another atom than M, and the barrier includes its move from there, where it may split more easily. With the rest of the film held, the reacting atoms have no unstable vibration at the top, so their softest stands in for it, and any rate is rougher.", "over_the_free_gas_and_the_bare_film_eV": {"before the top": {"r²SCAN+rVV10": -0.1, "r²SCAN": 0.24, "rev-vdW-DF2": 0.06, "PBE0-D3(BJ)": -0.09}, "top": {"r²SCAN+rVV10": 1.66, "r²SCAN": 2.01, "rev-vdW-DF2": 1.83, "PBE0-D3(BJ)": 1.65}, "products": {"r²SCAN+rVV10": 0.35, "r²SCAN": 0.73, "rev-vdW-DF2": 0.45, "PBE0-D3(BJ)": 0.54}}, "barrier_eV": {"r²SCAN+rVV10": 1.76, "r²SCAN": 1.77, "rev-vdW-DF2": 1.77, "PBE0-D3(BJ)": 1.74}, "r²SCAN+rVV10": {"zero-point_energies_to_add_eV": {"before the top": 0.17, "top": 0.14, "products": 0.14}, "bare_film": {"M's_neighbours_Å": "O 1.82, O 1.86, O 1.92, O 2.01, O 2.06", "X's_neighbours_Å": "Nb 2.01, Nb 2.01, Nb 2.29", "angles_at_X_from_M_degrees": [105, 124], "distances_Å": {"M–X": 2.01}, "Bader_charges": {"M": 2.76, "X": -1.18}, "gap_at_Γ_eV": {"r²SCAN+rVV10": 3.07, "PBE0-D3(BJ)": 4.86}}, "before the top": {"distances_Å": {"M–X": 2.02, "M–Y": 3.22, "Y–H": 1.02, "X–H": 2.04}, "Bader_charges": {"M": 2.75, "X": -1.2, "Y": -1.26, "H": 0.45}, "Y's_neighbours_Å": "H 1.02, H 1.02, H 1.02, Nb 2.29", "other_bonds_changed": {"made": {"Nb–N(Y)": 1}}, "gap_at_Γ_eV": {"r²SCAN+rVV10": 3.15, "PBE0-D3(BJ)": 4.92}}, "top": {"distances_Å": {"M–X": 2.63, "M–Y": 2.25, "Y–H": 1.96, "X–H": 0.97}, "Bader_charges": {"M": 2.73, "X": -1.22, "Y": -1.33, "H": 0.63}, "other_bonds_changed": {"made": {"Nb–N(Y)": 1}}, "gap_at_Γ_eV": {"r²SCAN+rVV10": 2.9, "PBE0-D3(BJ)": 4.66}}, "products": {"distances_Å": {"M–X": 4.07, "M–Y": 2.16, "Y–H": 2.98, "X–H": 0.97}, "Bader_charges": {"M": 2.78, "X": -1.25, "Y": -1.3, "H": 0.63}, "Y's_neighbours_Å": "H 1.02, H 1.02, Nb 2.11, Nb 2.16", "other_bonds_changed": {"made": {"Nb–N(Y)": 1, "Nb–O": 2, "Nb(M)–O": 1}, "parted": {"Nb–O": 1}}, "gap_at_Γ_eV": {"r²SCAN+rVV10": 2.76, "PBE0-D3(BJ)": 4.49}}, "atoms_about_M_at_the_top_Å": "Nb(M) 0.00 0.00 0.00; O -1.40 0.97 0.58; O 1.18 1.25 -0.77; O 1.23 -0.46 1.41; O -0.01 -0.40 -2.04; N(Y) -1.73 -1.44 0.05; O(X) 0.18 -2.46 -0.91; H -2.20 -1.53 -0.86; H -1.49 -2.35 0.42; H(H) -0.72 -2.83 -0.89; Nb -2.90 -0.49 1.52; O -3.79 0.00 -0.19; Nb 0.54 -2.27 -3.01; O 0.81 -3.48 1.35; O 2.38 -2.47 -1.71; O -2.57 -2.26 2.29; Nb 1.48 -3.95 -0.36; O -1.17 -2.55 -3.40; O 0.72 -4.36 -2.22; O -1.63 -4.94 0.75", "rates": {"25 °C": {"log10_prefactor_per_s": 13.2, "log10_rate_once_there_per_s": -16.7, "log10_rate_at_1_bar_per_s": -25.7, "its_range_over_the_methods": [-31.5, -25.5], "free_energy_of_reaction_eV": 0.95}, "400 °C": {"log10_prefactor_per_s": 12.9, "log10_rate_once_there_per_s": -0.3, "log10_rate_at_1_bar_per_s": -9.1, "its_range_over_the_methods": [-11.7, -9.0], "free_energy_of_reaction_eV": 1.61}, "900 °C": {"log10_prefactor_per_s": 12.8, "log10_rate_once_there_per_s": 5.2, "log10_rate_at_1_bar_per_s": -3.3, "its_range_over_the_methods": [-4.8, -3.3], "free_energy_of_reaction_eV": 2.44}}}}, {"cell": 1, "atoms_M_and_X": [18, 33], "chosen_for": "being typical", "outcome": "The path has one saddle. The barrier counts from another minimum of the molecule's, which lies 0.16 eV under the path's start. The molecule rests on another atom than M, and the barrier includes its move from there, where it may split more easily. The products' lowest form is 0.07 eV under the path's own end. M and X stay bonded in the products.", "over_the_free_gas_and_the_bare_film_eV": {"before the top": {"r²SCAN+rVV10": -0.72, "r²SCAN": -0.39, "rev-vdW-DF2": -0.59, "PBE0-D3(BJ)": -0.58}, "top": {"r²SCAN+rVV10": 1.36, "r²SCAN": 1.71, "rev-vdW-DF2": 1.45, "PBE0-D3(BJ)": 1.42}, "products": {"r²SCAN+rVV10": 0.17, "r²SCAN": 0.52, "rev-vdW-DF2": 0.29, "PBE0-D3(BJ)": 0.21}}, "barrier_eV": {"r²SCAN+rVV10": 2.08, "r²SCAN": 2.09, "rev-vdW-DF2": 2.04, "PBE0-D3(BJ)": 2.0}, "r²SCAN+rVV10": {"zero-point_energies_to_add_eV": {"before the top": 0.14, "top": 0.0, "products": 0.12}, "top's_imaginary_wavenumber_with_the_rest_of_the_film_held_per_cm": 1232, "bare_film": {"M's_neighbours_Å": "O 1.89, O 1.98, O 2.03, O 2.05, O 2.10, O 2.12, O 2.25", "X's_neighbours_Å": "Nb 1.85, Nb 2.05", "angles_at_X_from_M_degrees": [110], "distances_Å": {"M–X": 2.05}, "Bader_charges": {"M": 2.85, "X": -1.05}, "gap_at_Γ_eV": {"r²SCAN+rVV10": 3.07, "PBE0-D3(BJ)": 4.86}}, "before the top": {"distances_Å": {"M–X": 2.06, "M–Y": 4.6, "Y–H": 1.02, "X–H": 5.06}, "Bader_charges": {"M": 2.85, "X": -1.05, "Y": -1.24, "H": 0.46}, "Y's_neighbours_Å": "H 1.02, H 1.02, H 1.02, Nb 2.36", "other_bonds_changed": {"made": {"Nb–N(Y)": 1, "Nb–O": 1}, "parted": {"Nb–O": 1}}, "gap_at_Γ_eV": {"r²SCAN+rVV10": 3.12, "PBE0-D3(BJ)": 4.91}}, "top": {"distances_Å": {"M–X": 2.1, "M–Y": 2.41, "Y–H": 1.41, "X–H": 1.18}, "Bader_charges": {"M": 2.84, "X": -1.15, "Y": -1.38, "H": 0.54}, "other_bonds_changed": {"made": {"Nb–O": 1, "Nb–N(Y)": 1}}, "gap_at_Γ_eV": {"r²SCAN+rVV10": 3.02, "PBE0-D3(BJ)": 4.77}}, "products": {"distances_Å": {"M–X": 2.17, "M–Y": 2.19, "Y–H": 3.72, "X–H": 0.97}, "Bader_charges": {"M": 2.84, "X": -1.24, "Y": -1.28, "H": 0.66}, "Y's_neighbours_Å": "H 1.02, H 1.02, Nb 2.11, Nb 2.19", "other_bonds_changed": {"made": {"Nb–O": 1, "Nb–N(Y)": 1}}, "gap_at_Γ_eV": {"r²SCAN+rVV10": 2.93, "PBE0-D3(BJ)": 4.65}}, "atoms_about_M_at_the_top_Å": "Nb(M) 0.00 0.00 0.00; O 1.27 1.35 -0.12; O 0.97 -1.73 0.08; O -1.77 -0.65 -0.85; O(X) -1.13 1.04 1.43; H(H) -1.50 -0.08 1.48; O -0.97 1.51 -1.29; O 0.55 -0.77 -2.00; O 0.78 -0.31 2.09; N(Y) -1.30 -1.47 1.39; H -1.89 -1.96 0.71; Nb 0.53 -2.57 1.89; Nb 0.00 1.12 3.11; H -1.82 -1.58 2.28; O -3.82 0.68 1.84; O -0.17 3.07 3.04; O -1.66 0.33 4.00; O -0.92 -3.84 2.52; O -3.31 -1.72 2.96", "rates": {"25 °C": {"log10_prefactor_per_s": 14.8, "log10_rate_once_there_per_s": -20.3, "log10_rate_at_1_bar_per_s": -20.3, "its_range_over_the_methods": [-24.0, -19.3], "free_energy_of_reaction_eV": 0.75}, "400 °C": {"log10_prefactor_per_s": 13.4, "log10_rate_once_there_per_s": -2.1, "log10_rate_at_1_bar_per_s": -5.7, "its_range_over_the_methods": [-8.3, -5.7], "free_energy_of_reaction_eV": 1.4}, "900 °C": {"log10_prefactor_per_s": 13.0, "log10_rate_once_there_per_s": 4.1, "log10_rate_at_1_bar_per_s": -1.3, "its_range_over_the_methods": [-2.8, -1.3], "free_energy_of_reaction_eV": 2.21}}}}, {"cell": 2, "atoms_M_and_X": [12, 50], "chosen_for": "being typical", "outcome": "The path has one saddle. The molecule rests on another atom than M, and the barrier includes its move from there, where it may split more easily. M and X stay bonded in the products.", "over_the_free_gas_and_the_bare_film_eV": {"before the top": {"r²SCAN+rVV10": -0.98, "r²SCAN": -0.67, "rev-vdW-DF2": -0.81}, "top": {"r²SCAN+rVV10": 1.4, "r²SCAN": 1.72, "rev-vdW-DF2": 1.49, "PBE0-D3(BJ)": 1.53}, "products": {"r²SCAN+rVV10": 0.35, "r²SCAN": 0.68, "rev-vdW-DF2": 0.49, "PBE0-D3(BJ)": 0.44}}, "barrier_eV": {"r²SCAN+rVV10": 2.38, "r²SCAN": 2.39, "rev-vdW-DF2": 2.3, "PBE0-D3(BJ)": 2.47}, "r²SCAN+rVV10": {"zero-point_energies_to_add_eV": {"before the top": 0.15, "top": 0.01, "products": 0.14}, "top's_imaginary_wavenumber_with_the_rest_of_the_film_held_per_cm": 1095, "bare_film": {"M's_neighbours_Å": "O 1.86, O 1.90, O 1.94, O 2.00, O 2.04, O 2.39", "X's_neighbours_Å": "Nb 1.84, Nb 2.00", "angles_at_X_from_M_degrees": [148], "distances_Å": {"M–X": 2.0}, "Bader_charges": {"M": 2.86, "X": -1.09}, "gap_at_Γ_eV": {"r²SCAN+rVV10": 3.1, "PBE0-D3(BJ)": 4.87}}, "before the top": {"distances_Å": {"M–X": 1.98, "M–Y": 4.91, "Y–H": 1.02, "X–H": 5.03}, "Bader_charges": {"M": 2.88, "X": -1.09, "Y": -1.31, "H": 0.47}, "Y's_neighbours_Å": "H 1.02, H 1.02, H 1.03, Nb 2.28", "other_bonds_changed": {"made": {"Nb–N(Y)": 1}}, "gap_at_Γ_eV": {"r²SCAN+rVV10": 3.12, "PBE0-D3(BJ)": 4.9}}, "top": {"distances_Å": {"M–X": 2.23, "M–Y": 2.41, "Y–H": 1.32, "X–H": 1.21}, "Bader_charges": {"M": 2.81, "X": -1.16, "Y": -1.4, "H": 0.55}, "other_bonds_changed": {"made": {"Nb–N(Y)": 1}, "parted": {"Nb(M)–O": 1}}, "gap_at_Γ_eV": {"r²SCAN+rVV10": 3.12, "PBE0-D3(BJ)": 4.89}}, "products": {"distances_Å": {"M–X": 2.26, "M–Y": 2.21, "Y–H": 2.73, "X–H": 0.98}, "Bader_charges": {"M": 2.84, "X": -1.25, "Y": -1.37, "H": 0.65}, "Y's_neighbours_Å": "H 1.02, H 1.03, Nb 2.15, Nb 2.21", "other_bonds_changed": {"made": {"Nb–N(Y)": 1}, "parted": {"Nb(M)–O": 1}}, "gap_at_Γ_eV": {"r²SCAN+rVV10": 3.08, "PBE0-D3(BJ)": 4.8}}, "rates": {"25 °C": {"log10_prefactor_per_s": 14.7, "log10_rate_once_there_per_s": -25.5, "log10_rate_at_1_bar_per_s": -25.5, "its_range_over_the_methods": [-27.1, -24.1], "free_energy_of_reaction_eV": 0.97}, "400 °C": {"log10_prefactor_per_s": 13.4, "log10_rate_once_there_per_s": -4.4, "log10_rate_at_1_bar_per_s": -6.3, "its_range_over_the_methods": [-8.7, -6.3], "free_energy_of_reaction_eV": 1.64}, "900 °C": {"log10_prefactor_per_s": 13.0, "log10_rate_once_there_per_s": 2.8, "log10_rate_at_1_bar_per_s": -1.7, "its_range_over_the_methods": [-3.1, -1.7], "free_energy_of_reaction_eV": 2.5}}}}, {"cell": 2, "atoms_M_and_X": [16, 56], "chosen_for": "a low top", "outcome": "The path has one saddle.", "over_the_free_gas_and_the_bare_film_eV": {"before the top": {"r²SCAN+rVV10": -1.47, "r²SCAN": -1.13, "rev-vdW-DF2": -1.28, "PBE0-D3(BJ)": -1.45}, "top": {"r²SCAN+rVV10": -0.27, "r²SCAN": 0.07, "rev-vdW-DF2": -0.08, "PBE0-D3(BJ)": -0.19}, "products": {"r²SCAN+rVV10": -1.24, "r²SCAN": -0.89, "rev-vdW-DF2": -1.01, "PBE0-D3(BJ)": -1.17}}, "barrier_eV": {"r²SCAN+rVV10": 1.2, "r²SCAN": 1.2, "rev-vdW-DF2": 1.2, "PBE0-D3(BJ)": 1.26}, "r²SCAN+rVV10": {"zero-point_energies_to_add_eV": {"before the top": 0.14, "top": -0.01, "products": 0.13}, "top's_imaginary_wavenumber_with_the_rest_of_the_film_held_per_cm": 778, "bare_film": {"M's_neighbours_Å": "O 1.84, O 1.87, O 1.93, O 1.94, O 2.11", "X's_neighbours_Å": "Nb 1.84, Nb 1.98", "angles_at_X_from_M_degrees": [132], "distances_Å": {"M–X": 1.84}, "Bader_charges": {"M": 2.81, "X": -1.11}, "gap_at_Γ_eV": {"r²SCAN+rVV10": 3.1, "PBE0-D3(BJ)": 4.87}}, "before the top": {"distances_Å": {"M–X": 3.85, "M–Y": 2.28, "Y–H": 1.02, "X–H": 2.16}, "Bader_charges": {"M": 2.81, "X": -1.09, "Y": -1.26, "H": 0.47}, "Y's_neighbours_Å": "H 1.02, H 1.02, H 1.02, Nb 2.28", "other_bonds_changed": {"made": {"Nb–O(X)": 1, "Nb–O": 1, "Nb(M)–O": 1}, "parted": {"Nb–O": 1}}, "gap_at_Γ_eV": {"r²SCAN+rVV10": 3.16, "PBE0-D3(BJ)": 4.93}}, "top": {"distances_Å": {"M–X": 3.79, "M–Y": 2.18, "Y–H": 1.4, "X–H": 1.11}, "Bader_charges": {"M": 2.81, "X": -1.19, "Y": -1.37, "H": 0.61}, "other_bonds_changed": {"made": {"Nb–O(X)": 1, "Nb(M)–O": 1}, "parted": {"Nb–O": 1}}, "gap_at_Γ_eV": {"r²SCAN+rVV10": 2.96, "PBE0-D3(BJ)": 4.71}}, "products": {"distances_Å": {"M–X": 3.69, "M–Y": 2.26, "Y–H": 2.48, "X–H": 0.99}, "Bader_charges": {"M": 2.8, "X": -1.24, "Y": -1.34, "H": 0.69}, "Y's_neighbours_Å": "H 1.03, H 1.03, Nb 2.22, Nb 2.26", "other_bonds_changed": {"made": {"Nb–O(X)": 1, "Nb–N(Y)": 1, "Nb(M)–O": 1}, "parted": {"Nb–O": 1}}, "gap_at_Γ_eV": {"r²SCAN+rVV10": 3.02, "PBE0-D3(BJ)": 4.8}}, "atoms_about_M_at_the_top_Å": "Nb(M) 0.00 0.00 0.00; O 0.34 -0.14 -1.79; O -1.92 -0.17 0.18; O 0.51 1.94 0.18; O 2.00 -0.45 0.06; O 0.07 0.30 2.09; N(Y) -0.07 -2.15 0.31; H 0.54 -2.60 -0.38; H -0.99 -2.56 0.13; H(H) -0.07 -2.24 1.71; O 2.47 -1.58 2.37; O(X) 0.19 -2.64 2.71; O 2.72 -2.99 0.16; O -1.69 -1.37 3.45; Nb 1.80 -3.43 1.80; O 0.70 -4.89 1.28; Nb -0.95 -3.11 4.21; O 1.72 -4.44 3.63; O -1.00 -4.88 3.60", "rates": {"25 °C": {"log10_prefactor_per_s": 15.0, "log10_rate_once_there_per_s": -5.3, "log10_rate_at_1_bar_per_s": -5.3, "its_range_over_the_methods": [-6.4, -5.3], "free_energy_of_reaction_eV": -0.64}, "400 °C": {"log10_prefactor_per_s": 13.7, "log10_rate_once_there_per_s": 4.7, "log10_rate_at_1_bar_per_s": 4.7, "its_range_over_the_methods": [4.0, 4.7], "free_energy_of_reaction_eV": 0.03}, "900 °C": {"log10_prefactor_per_s": 13.3, "log10_rate_once_there_per_s": 8.1, "log10_rate_at_1_bar_per_s": 6.0, "its_range_over_the_methods": [4.5, 6.0], "free_energy_of_reaction_eV": 0.88}}}}, {"cell": 2, "atoms_M_and_X": [16, 77], "chosen_for": "a low top", "outcome": "The path has one saddle. The barrier counts from another minimum of the molecule's, which lies 0.06 eV under the path's start. The molecule rests on another atom than M, and the barrier includes its move from there, where it may split more easily. In the settled film from which these energies count, M and X have parted with no gas.", "over_the_free_gas_and_the_bare_film_eV": {"before the top": {"r²SCAN": -0.78, "rev-vdW-DF2": -0.94, "PBE0-D3(BJ)": -1.01}, "top": {"r²SCAN+rVV10": -0.13, "r²SCAN": 0.21, "rev-vdW-DF2": -0.01, "PBE0-D3(BJ)": -0.02}, "products": {"r²SCAN+rVV10": -0.55, "r²SCAN": -0.21, "rev-vdW-DF2": -0.41, "PBE0-D3(BJ)": -0.44}}, "barrier_eV": {"r²SCAN+rVV10": 0.98, "r²SCAN": 0.99, "rev-vdW-DF2": 0.93, "PBE0-D3(BJ)": 0.99}, "r²SCAN+rVV10": {"zero-point_energies_to_add_eV": {"before the top": 0.15, "top": 0.03, "products": 0.1}, "top's_imaginary_wavenumber_with_the_rest_of_the_film_held_per_cm": 65, "film_relaxed_lower_by_eV": 0.66, "bare_film": {"M's_neighbours_Å": "O 1.82, O 1.83, O 1.97, O 1.97, O 2.10", "X's_neighbours_Å": "Nb 1.90, Nb 1.96", "angles_at_X_from_M_degrees": [113, 134], "distances_Å": {"M–X": 3.39}, "Bader_charges": {"M": 2.77, "X": -1.08}, "gap_at_Γ_eV": {"r²SCAN+rVV10": 3.23, "PBE0-D3(BJ)": 5.04}}, "before the top": {"distances_Å": {"M–X": 3.37, "M–Y": 3.48, "Y–H": 1.02, "X–H": 2.89}, "Bader_charges": {"M": 2.76, "X": -1.08, "Y": -1.26, "H": 0.47}, "Y's_neighbours_Å": "H 1.02, H 1.02, H 1.02, Nb 2.32", "other_bonds_changed": {"made": {"Nb–N(Y)": 1, "Nb–O": 4, "Nb(M)–O": 1}, "parted": {"Nb–O": 2}}, "gap_at_Γ_eV": {"r²SCAN+rVV10": 3.16, "PBE0-D3(BJ)": 4.94}}, "top": {"distances_Å": {"M–X": 3.37, "M–Y": 2.13, "Y–H": 1.63, "X–H": 1.03}, "Bader_charges": {"M": 2.77, "X": -1.26, "Y": -1.4, "H": 0.64}, "other_bonds_changed": {"made": {"Nb–O": 4, "Nb(M)–O": 1}, "parted": {"Nb–O": 2}}, "gap_at_Γ_eV": {"r²SCAN+rVV10": 2.48, "PBE0-D3(BJ)": 4.17}}, "products": {"distances_Å": {"M–X": 3.37, "M–Y": 2.2, "Y–H": 2.64, "X–H": 0.98}, "Bader_charges": {"M": 2.75, "X": -1.26, "Y": -1.37, "H": 0.65}, "Y's_neighbours_Å": "H 1.02, H 1.03, Nb 2.20, Nb 2.27", "other_bonds_changed": {"made": {"Nb–O": 4, "Nb–N(Y)": 1, "Nb(M)–O": 1}, "parted": {"Nb–O": 2}}, "gap_at_Γ_eV": {"r²SCAN+rVV10": 3.02, "PBE0-D3(BJ)": 4.78}}, "rates": {"25 °C": {"log10_prefactor_per_s": 14.6, "log10_rate_once_there_per_s": -2.0, "log10_rate_at_1_bar_per_s": -2.0, "its_range_over_the_methods": [-2.2, -1.2], "free_energy_of_reaction_eV": 0.01}, "400 °C": {"log10_prefactor_per_s": 13.6, "log10_rate_once_there_per_s": 6.2, "log10_rate_at_1_bar_per_s": 5.3, "its_range_over_the_methods": [2.9, 5.3], "free_energy_of_reaction_eV": 0.64}, "900 °C": {"log10_prefactor_per_s": 13.3, "log10_rate_once_there_per_s": 9.1, "log10_rate_at_1_bar_per_s": 5.2, "its_range_over_the_methods": [3.8, 5.2], "free_energy_of_reaction_eV": 1.44}}}}, {"cell": 2, "atoms_M_and_X": [16, 91], "chosen_for": "low products", "outcome": "The path has one saddle. M and X stay bonded in the products.", "over_the_free_gas_and_the_bare_film_eV": {"top": {"r²SCAN+rVV10": 0.15, "r²SCAN": 0.49, "rev-vdW-DF2": 0.31, "PBE0-D3(BJ)": 0.2}, "products": {"r²SCAN+rVV10": -1.06, "r²SCAN": -0.72, "rev-vdW-DF2": -0.83, "PBE0-D3(BJ)": -1.07}}, "r²SCAN+rVV10": {"zero-point_energies_to_add_eV": {"before the top": 0.14, "top": 0.0, "products": 0.1}, "top's_imaginary_wavenumber_with_the_rest_of_the_film_held_per_cm": 1121, "film_relaxed_lower_by_eV": 0.04, "bare_film": {"M's_neighbours_Å": "O 1.86, O 1.86, O 1.90, O 1.94, O 2.12", "X's_neighbours_Å": "Nb 1.86, Nb 2.06", "angles_at_X_from_M_degrees": [110], "distances_Å": {"M–X": 1.86}, "Bader_charges": {"M": 2.8, "X": -1.09}, "gap_at_Γ_eV": {"r²SCAN+rVV10": 3.09, "PBE0-D3(BJ)": 4.88}}, "before the top": {"distances_Å": {"M–X": 1.86, "M–Y": 2.19, "Y–H": 1.03, "X–H": 2.65}, "Bader_charges": {"M": 2.81, "X": -1.07, "Y": -1.31, "H": 0.48}, "Y's_neighbours_Å": "H 1.02, H 1.02, H 1.03, Nb 2.19", "other_bonds_changed": {"made": {"Nb–O": 2}, "parted": {"Nb–O": 2}}, "gap_at_Γ_eV": {"r²SCAN+rVV10": 3.02, "PBE0-D3(BJ)": 4.82}}, "top": {"distances_Å": {"M–X": 2.07, "M–Y": 2.34, "Y–H": 1.27, "X–H": 1.27}, "Bader_charges": {"M": 2.8, "X": -1.15, "Y": -1.38, "H": 0.54}, "other_bonds_changed": {"made": {"Nb–O": 2, "Nb–N(Y)": 1}, "parted": {"Nb–O": 2}}, "gap_at_Γ_eV": {"r²SCAN+rVV10": 3.03, "PBE0-D3(BJ)": 4.82}}, "products": {"distances_Å": {"M–X": 2.1, "M–Y": 2.15, "Y–H": 3.52, "X–H": 0.97}, "Bader_charges": {"M": 2.82, "X": -1.25, "Y": -1.34, "H": 0.64}, "Y's_neighbours_Å": "H 1.02, H 1.03, Nb 2.15, Nb 2.16", "other_bonds_changed": {"made": {"Nb–O": 2, "Nb–N(Y)": 1}, "parted": {"Nb–O": 2}}, "gap_at_Γ_eV": {"r²SCAN+rVV10": 3.0, "PBE0-D3(BJ)": 4.8}}, "atoms_about_M_at_the_top_Å": "Nb(M) 0.00 0.00 0.00; O 0.38 1.36 1.18; O -1.78 0.41 -0.28; O 0.14 -1.54 1.30; O(X) 0.16 0.30 -2.04; O 1.99 0.33 -0.55; H(H) 0.17 -0.96 -1.88; N(Y) 0.44 -1.97 -1.17; H -0.35 -2.62 -1.17; H 1.10 -2.32 -1.87; Nb 1.79 -2.61 0.63; Nb 2.11 0.75 -2.49; O 2.99 -2.05 -0.79; O 1.71 2.56 -2.18; O 0.80 -4.20 0.35; O 1.87 -0.63 -3.82; O -0.42 -1.91 -3.93; O -0.28 -4.25 -2.35", "rates": {"25 °C": {"log10_prefactor_per_s": 14.7, "its_range_over_the_methods": [-4.8, -3.1], "free_energy_of_reaction_eV": -0.5}, "400 °C": {"log10_prefactor_per_s": 13.4, "its_range_over_the_methods": [0.8, 3.3], "free_energy_of_reaction_eV": 0.13}, "900 °C": {"log10_prefactor_per_s": 13.1, "log10_rate_at_1_bar_per_s": 3.9, "its_range_over_the_methods": [2.5, 3.9], "free_energy_of_reaction_eV": 0.91}}}}], "run_times": ["r²SCAN+rVV10 relaxation of the film alone, in VASP, 3 runs (105 atoms): 1,381 to 1,860 s each on 16 vCPUs (AMD EPYC).", "a search for the reaction's paths with the learned potential PET-MAD and D3(BJ), 3 runs (109 atoms): 4,485 to 6,280 s each on 8 vCPUs (AMD EPYC).", "r²SCAN+rVV10 search for the saddle and its two sides, in VASP, with the learned potential PET-MAD choosing the steps, 6 runs (109 atoms): 3,051 to 17,575 s each on 16 vCPUs (AMD EPYC, Intel Xeon).", "r²SCAN+rVV10 relaxation of the products, in VASP, with the learned potential PET-MAD choosing the steps, 6 runs (109 atoms): 520 to 1,268 s each on 16 vCPUs (AMD EPYC, Intel Xeon).", "single points in r²SCAN+rVV10, then rev-vdW-DF2, then r²SCAN, then PBE0-D3(BJ), in VASP, 23 runs (4 to 109 atoms): 165 to 8,247 s each on 16 vCPUs (AMD EPYC, Intel Xeon).", "r²SCAN+rVV10 vibrations of the reacting atoms, by finite differences, in VASP, 24 runs (105 to 109 atoms): 1,215 to 4,298 s each on 16 vCPUs (AMD EPYC, Intel Xeon).", "r²SCAN+rVV10 single points with no spin, opposed spins and as a triplet, in VASP, 12 runs (109 atoms): 1,040 to 4,989 s each on 16 vCPUs (AMD EPYC, Intel Xeon).", "r²SCAN+rVV10 relaxation of the film once the gas is taken out, in VASP, with the learned potential PET-MAD choosing the steps, 6 runs (105 atoms): 690 to 3,263 s each on 16 vCPUs (AMD EPYC, Intel Xeon).", "r²SCAN+rVV10 relaxation and vibrations of the free gas, in VASP (4 atoms): 650 s on 16 vCPUs (Intel Xeon)."]}